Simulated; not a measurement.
{"material": "amorphous La₅₆Al₂₇Hf₁₇ oxynitride with 23% N", "family": "amorphous high-κ oxides", "design": {"base": "La", "second": "Al", "second_percent": 27, "third": "Hf", "third_percent": 17, "fourth": null, "fourth_percent": 0, "nitrogen": 23}, "nominal_atomic_percent": {"Al": 11.15, "Hf": 7.02, "La": 23.13, "N": 13.5, "O": 45.2}, "method": "One cell of this glass, which learned potentials quenched from the melt and DFT then relaxed. One cell's values scatter about the glass's. Springs kept the hot anions from pairing. So fast a quench leaves more disorder than a real glass has, and the composition may really crystallise or unmix. VASP then calculated the cells in r²SCAN+rVV10 at one k-point, without spin. A cell counts as relaxed if no force is over 0.15 eV/Å. A learned potential proposes how the ions follow a strain or a field, and directions in which it slides are pinned. That can leave one cell's modulus a fifth too high. The moduli are Voigt's averages, an upper bound. Neighbours are counted within 1.32 times the cation's usual distance to its three nearest anions, and their means are over the cations. The mean bond length averages each kind of bond's median. The formation energy is from the elements' crystals and molecules, whose runs had their own cutoff and k-meshes, with no correction. The electrons' responses are plain r²SCAN's. The spectrum is of independent electrons on a finer mesh, with the empty bands raised by HSE06's shift. Tauc's line is fitted where α is 30,000 to 200,000 per cm, and no gap is given where it ends well below the cells' lowest transitions. The index is at 633 nm, from ε∞ in a finite field, with that spectrum's dispersion.", "check_against_measurements": {"summary": "Against measurements on dense films and bulk glasses of oxides and oxynitrides, this method's mean error, and its root-mean-square error in a change, were: density 1% low and 5% (45 cases); Young's modulus 18% low and 21% (29 cases); index 1% high and 3% (34 cases); dielectric constant κ 3% low and 37% (76 cases); Tauc gap 13% low and 23% (31 cases, and 1 with no value). Over amorphous materials of all sorts, they were 1% high and 2% for 50 bond lengths, and 1% high and 13% for 53 coordination numbers. No formation energy or thermal conductivity was compared.", "properties": {"density": {"bar": "met", "least_change_taken_as_resolved": "12%"}, "Young's modulus": {"bar": "missed, with an error in a change of 21% (23% among films), against a bar of 11% and 64% for predicting no change", "least_change_taken_as_resolved": "26%"}, "refractive index": {"bar": "missed, with an error in a change of 4.1% among films, against a bar of 3.5% and 19% for predicting no change", "least_change_taken_as_resolved": "7%"}, "dielectric constant κ": {"bar": "missed, with an error in a change of 37% (45% among films), against a bar of 15% and 90% for predicting no change", "least_change_taken_as_resolved": "57%"}, "Tauc gap": {"bar": "missed, with an error in a change of 23%, against a bar of 9% and 39% for predicting no change", "least_change_taken_as_resolved": "26%"}, "mean bond length": {"bar": "missed, with an error in a change of 2.7% among films, against a bar of 2% and 22% for predicting no change", "least_change_taken_as_resolved": "4%"}, "mean coordination number": {"bar": "missed, with an error in a change of 13% (15% among films), against a bar of 10% and 69% for predicting no change", "least_change_taken_as_resolved": "17%"}}}, "known_limit": "In the comparison with measurements, five of nine films with much La or Zr had a calculated κ of 1.6 to 1.8 times the measured one, though two of LaLuO₃ had a third too little. So a rise in κ that comes from adding either may not be real.", "atoms_in_the_cell": {"Al": 12, "Hf": 7, "La": 24, "N": 14, "O": 47}, "density_g_per_cm3": 6.201, "youngs_modulus_gpa": 106.207, "mean_coordination": 5.698, "mean_bond_length_angstrom": 2.299, "formation_energy_ev_per_atom": -3.114, "bulk_modulus_gpa": 92.11, "shear_modulus_gpa": 40.604, "failures": [], "structure_from_the_learned_potential": {"cubic_cell_side_angstrom": 11.647, "positions_angstrom": {"Al": [[0.502, 8.581, 5.415], [3.653, 6.421, 1.087], [3.709, 2.326, 9.62], [10.893, 10.828, 0.755], [1.521, 4.706, 8.177], [3.882, 9.441, 1.066], [10.344, 8.077, 11.428], [7.712, 10.948, 6.096], [2.034, 0.433, 0.472], [0.82, 1.573, 10.099], [3.561, 7.845, 3.841], [1.376, 6.681, 10.519]], "Hf": [[6.82, 1.568, 8.661], [7.879, 6.326, 9.052], [5.387, 1.948, 5.829], [10.351, 3.06, 8.191], [6.298, 7.581, 6.226], [10.406, 5.153, 10.369], [2.577, 7.854, 7.232]], "La": [[4.708, 7.333, 10.058], [4.645, 4.854, 7.403], [6.404, 4.086, 0.079], [2.291, 1.96, 6.833], [3.867, 2.101, 3.076], [9.749, 5.065, 2.497], [10.957, 0.012, 6.702], [7.772, 1.318, 2.84], [4.719, 10.706, 7.271], [11.433, 1.805, 3.223], [1.473, 9.973, 9.766], [7.333, 7.719, 0.925], [5.943, 9.999, 3.424], [10.229, 6.587, 6.717], [1.447, 3.896, 0.773], [5.589, 0.186, 0.018], [0.79, 7.562, 1.968], [8.271, 3.666, 5.679], [9.775, 9.455, 3.427], [2.16, 10.873, 4.175], [5.631, 5.27, 3.498], [8.333, 9.623, 9.248], [1.865, 5.024, 4.521], [9.601, 1.979, 11.485]], "N": [[2.93, 3.649, 8.615], [9.427, 7.043, 10.244], [11.307, 3.046, 10.043], [2.511, 1.845, 10.982], [5.682, 9.561, 0.9], [8.036, 7.451, 7.415], [3.248, 6.296, 2.87], [9.363, 4.814, 8.385], [0.352, 0.169, 11.321], [4.674, 7.617, 7.436], [6.667, 0.577, 6.856], [3.834, 3.406, 5.469], [4.04, 0.357, 5.316], [2.283, 8.265, 5.094]], "O": [[2.58, 9.894, 7.777], [6.273, 3.118, 7.347], [9.998, 7.589, 1.464], [0.887, 1.058, 5.173], [0.396, 3.764, 7.153], [2.265, 5.84, 6.961], [2.699, 5.692, 11.389], [3.065, 8.013, 0.532], [9.303, 2.88, 3.586], [9.848, 2.019, 6.519], [7.715, 8.71, 2.916], [4.075, 1.091, 8.303], [6.885, 8.036, 10.037], [3.547, 9.375, 2.836], [0.348, 5.554, 2.898], [1.777, 3.223, 3.055], [0.38, 8.228, 7.134], [0.718, 0.725, 8.511], [10.946, 7.701, 4.529], [7.423, 5.489, 2.101], [6.391, 5.598, 5.72], [0.01, 10.216, 5.01], [7.363, 1.838, 0.579], [5.547, 0.486, 2.369], [9.821, 9.801, 11.315], [0.052, 9.83, 1.985], [9.025, 10.475, 7.177], [0.549, 5.747, 9.222], [5.323, 6.348, 0.555], [4.856, 3.714, 1.805], [9.487, 5.341, 4.972], [2.411, 7.694, 9.363], [5.26, 7.714, 4.328], [9.887, 0.261, 1.795], [11.034, 3.109, 1.396], [6.443, 2.675, 4.315], [8.94, 4.314, 11.49], [6.527, 9.614, 5.916], [0.112, 5.788, 0.112], [8.73, 1.905, 9.129], [6.724, 11.357, 9.612], [2.057, 0.627, 2.219], [6.088, 5.436, 9.496], [8.258, 11.196, 4.432], [5.46, 2.375, 10.138], [3.105, 10.708, 0.046], [0.449, 8.201, 11.064]]}}, "structure_relaxed_by_dft": {"cubic_cell_side_angstrom": 11.617, "positions_angstrom": {"Al": [[0.515, 8.607, 5.449], [3.647, 6.355, 1.112], [3.727, 2.336, 9.564], [10.858, 10.802, 0.736], [1.507, 4.725, 8.147], [3.863, 9.39, 1.051], [10.319, 8.043, 11.391], [7.718, 10.929, 6.052], [2.026, 0.403, 0.43], [0.817, 1.576, 10.048], [3.542, 7.828, 3.856], [1.384, 6.636, 10.506]], "Hf": [[6.805, 1.563, 8.621], [7.862, 6.281, 9.024], [5.343, 1.95, 5.854], [10.35, 3.023, 8.169], [6.303, 7.566, 6.204], [10.387, 5.119, 10.368], [2.607, 7.88, 7.245]], "La": [[4.71, 7.36, 10.085], [4.634, 4.856, 7.419], [6.387, 4.065, 0.077], [2.277, 1.976, 6.797], [3.836, 2.11, 3.085], [9.735, 5.052, 2.509], [10.904, 0.016, 6.644], [7.725, 1.318, 2.835], [4.775, 10.683, 7.312], [11.388, 1.791, 3.206], [1.391, 9.902, 9.735], [7.334, 7.66, 0.941], [5.914, 9.968, 3.424], [10.274, 6.547, 6.742], [1.47, 3.825, 0.747], [5.544, 0.183, 0.008], [0.831, 7.545, 1.964], [8.234, 3.658, 5.662], [9.758, 9.391, 3.415], [2.167, 10.863, 4.141], [5.588, 5.245, 3.506], [8.293, 9.566, 9.195], [1.822, 5.011, 4.549], [9.578, 1.966, 11.456]], "N": [[2.902, 3.663, 8.61], [9.407, 7.005, 10.217], [11.299, 3.07, 10.035], [2.531, 1.784, 10.892], [5.667, 9.512, 0.862], [8.042, 7.433, 7.4], [3.214, 6.28, 2.898], [9.337, 4.771, 8.37], [0.331, 0.186, 11.267], [4.696, 7.638, 7.442], [6.722, 0.635, 6.774], [3.801, 3.445, 5.452], [4.045, 0.35, 5.291], [2.295, 8.298, 5.117]], "O": [[2.668, 9.902, 7.871], [6.266, 3.137, 7.359], [9.964, 7.579, 1.463], [0.914, 1.074, 5.139], [0.385, 3.815, 7.102], [2.255, 5.873, 6.963], [2.699, 5.641, 11.376], [3.058, 7.947, 0.535], [9.256, 2.871, 3.568], [9.828, 2.028, 6.474], [7.683, 8.663, 2.932], [4.183, 1.222, 8.152], [6.895, 7.992, 10.019], [3.519, 9.327, 2.815], [0.334, 5.583, 2.918], [1.734, 3.222, 3.064], [0.408, 8.344, 7.191], [0.623, 0.803, 8.437], [10.94, 7.69, 4.59], [7.4, 5.422, 2.142], [6.364, 5.573, 5.723], [0.012, 10.213, 4.956], [7.333, 1.785, 0.559], [5.504, 0.463, 2.35], [9.821, 9.773, 11.237], [0.052, 9.81, 1.964], [9.009, 10.425, 7.141], [0.53, 5.748, 9.195], [5.323, 6.316, 0.599], [4.763, 3.71, 1.76], [9.513, 5.316, 5.004], [2.414, 7.645, 9.355], [5.237, 7.705, 4.337], [9.836, 0.254, 1.763], [11.003, 3.115, 1.392], [6.361, 2.674, 4.291], [8.885, 4.29, 11.468], [6.523, 9.604, 5.916], [0.128, 5.746, 0.122], [8.723, 1.86, 9.098], [6.568, 11.271, 9.463], [2.044, 0.645, 2.169], [6.067, 5.417, 9.504], [8.264, 11.143, 4.384], [5.452, 2.358, 10.127], [3.076, 10.632, 0.022], [0.455, 8.146, 11.052]]}}, "run_times": ["melt and quench on the learned potential PET-MAD-S 1.6 (with VASP's single points, to correct its pressure), 6 runs (97 to 104 atoms): 5,162 to 8,750 s each on 4 vCPUs (AMD EPYC, Intel Xeon).", "r²SCAN+rVV10 relaxation in VASP, 6 runs (97 to 104 atoms): 359 to 2,083 s each on 16 vCPUs (AMD EPYC, Intel Xeon).", "r²SCAN response to a field in VASP, 4 runs (97 to 102 atoms): 2,865 to 5,089 s each on 16 vCPUs (AMD EPYC).", "r²SCAN+rVV10 force constants in VASP, 4 runs (97 to 102 atoms): 1,130 to 1,593 s each on 16 vCPUs (AMD EPYC, Intel Xeon).", "r²SCAN+rVV10 elastic constants in VASP, 6 runs (97 to 104 atoms): 1,346 to 2,719 s each on 16 vCPUs (AMD EPYC, Intel Xeon).", "HSE06 levels in VASP, 4 runs (97 to 102 atoms): 459 to 556 s each on 16 vCPUs (AMD EPYC, Intel Xeon).", "r²SCAN optical spectrum in VASP, 4 runs (97 to 102 atoms): 1,041 to 1,952 s each on 16 vCPUs (AMD EPYC)."]}